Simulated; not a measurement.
{"property": "formation energy and charge levels of a defect in a 2D semiconductor or insulator", "host": "monolayer MoSe₂ (2H)", "formula": "MoSe2", "defect": "Cu on a site of Mo beside a vacancy on a site of Se", "symbol": "Cu_Mo–v_Se", "series": ["Atoms on a site of Mo, beside a vacancy on a site of Se, in monolayer MoSe₂, with what is put in changing", "Monolayers with Cu on the site of a cation beside a vacancy on the site of an anion, with the host changing"], "method": "Plane-wave PAW DFT in our DFT code, on a free-standing monolayer that repeats only in its plane, with no symmetry and no vibrations. r²SCAN+rVV10 made 96 rough relaxations in a cell of 48 sites at one k-point, from different sites, remade bonds, random moves and net spins, and from the lowest neutral shapes among 120 relaxations in a learned potential. The search had no starts from the learned potential PET-MAD. In 3,051 other cases its starts gave a neutral form over 0.1 eV (4% of a typical gap) below the other first starts' in 1.0%, and such a form of another defect in 2.4%. That test covered only neutral states. r²SCAN+rVV10 relaxed the lowest few at each charge in the main cell of 108 sites at Γ, and HSE06, which has no dispersion here, relaxed the lowest few of those, and each charge's shape at the next. r²SCAN+rVV10 also tried HSE06's lowest. rev-vdW-DF2 relaxed only r²SCAN+rVV10's lowest, or failing that HSE06's. Each of these three functionals has its own lattice, which is held. Forces were brought under 0.025 eV/Å. The charges from −2 to +2 were tried. The screened hybrid is a single point on HSE06's structure. It is r²SCAN with a share of exact exchange that follows the sheet's calculated screening, from 6% at short range to 100% at long range. Spin–orbit coupling is only in the values that name it, which are single points with any moment along the normal. Each listed charge's lowest state in the main cell was tested by our DFT code's search for lower electronic states. A charged cell is corrected to a lone defect by our own form of the dielectric-slab correction (after Komsa and others, Phys. Rev. X 4, 031044), with r²SCAN+rVV10's static polarisabilities and the far atoms' potentials.", "lab_check_and_known_error": "This kind missed its lab check for levels, sites and ionisation energies, and passed it for the type of doping. The levels were measured by tunnelling in Mo and W dichalcogenides on substrates, while these sheets are free, and are themselves uncertain by 0.1 to 0.35 eV. With spin–orbit shifts added, HSE06's one-electron levels missed 21 measured depths by 0.30 eV on average (14% of the gap, against a mark of 10%), mostly by being shallower, and ordered 87% of clearly different pairs rightly. Its charge transition levels missed 12 by 0.29 eV (15%), the screened hybrid's by 0.27 (14%), and both ordered only 55% rightly. HSE06 had the measured type of doping in 24 of 26 cases, and the site, shape or spin in 10 of 14, some of them measured on thicker crystals, and two hosts' ionisation energies missed by 3% on average. Before doubtful measurements were set aside those were 25 of 29, 10 of 15 and, for three hosts, 6%. No formation energy was checked against a measurement. In r²SCAN+rVV10, and mostly in Mo and W dichalcogenides, a cell about twice as large moved formation energies and levels by 0.02 eV on average (under 1% of the mean energy or gap), though a shallow carrier's can move by 0.2. In that functional VASP repeated 49 formation energies to 0.02 eV on average (0.7% of their mean size), and 99 levels to under 0.01 eV (0.3% of the gap). In 59 cases from across this kind, a search with three times the starts found an HSE06 state that was over 0.1 eV lower (4% of a typical gap) at 10 of 195 charges, by up to 0.85 eV, though at none in a Mo or W dichalcogenide.", "definitions": "A defect counts as named while its guests stay near their sites and no other atom leaves its own by most of a bond. Other defects of the same atoms, such as swaps, weren't searched in full. Charge transition levels are thermodynamic, between the lowest shapes and spins found at each charge, and include the weakly screened energy of charging a sheet in vacuum. Of the band gaps, only the screened hybrid's and G₀W₀'s have that energy too, so a level just beyond another method's edge (a negative depth) can be inside a free sheet's gap. The screened hybrid's depths can be a few tenths of an eV too large, as its gap is mostly wider than G₀W₀'s and lacks spin–orbit coupling. A substrate or a dielectric would narrow the gap, and make donors and acceptors shallower. A carrier spreads over the cell if its mean weight on the outer half of the atoms is over 60% of that on all. A charge that is only such a carrier isn't counted, and a method that doesn't hold a charge has no value for its levels. A defect that is positive at mid-gap acts as a donor, and one that is negative as an acceptor, while a neutral one may still be a deep trap. There two charges are given where a level lies within 0.1 eV, and a neutral defect's spread carrier counts as given up. The screening length is 2π times the in-plane polarisability. One-electron levels are Kohn–Sham eigenvalues above that method's valence band, aligned by the far atoms with no charge correction. They're among the ten bands on either side of the last filled one, less those that spread over the cell. Without spin or spin–orbit coupling each holds two electrons. HSE06's solid reservoirs have r²SCAN+rVV10's cells, which are scaled to its own minimum unless they hold layers, chains or molecules. In a limit that is rich in one of the host's elements, the monolayer sets the other's, and no further compound is considered. A method in which the monolayer is unstable against its elements has no such limits. Heights count from the bent sheet, and nearest atoms are in Å from the defect's middle, with z along the normal. Moments are Hirshfeld's. A small v is a vacancy.", "notes": ["Cu_Mo–v_Se(+2) has another spin within 0.05 eV in HSE06, so its spin is undecided.", "Cu_Mo–v_Se(+2) has opposed moments in HSE06, which favours them, so it may be a broken-symmetry stand-in for the true spin state. Its largest moment is 0.7 μB there, and 0.6 in r²SCAN+rVV10.", "Cu_Mo–v_Se(+1) is counted, in r²SCAN+rVV10 and the runs that start from it, with a net spin of 2 μB.", "Cu_Mo–v_Se(+1) has another spin within 0.05 eV in HSE06, so its spin is undecided.", "Cu_Mo–v_Se(-1) has opposed moments in HSE06, which favours them, so it may be a broken-symmetry stand-in for the true spin state. Its largest moment is 0.5 μB there, and 0.4 in r²SCAN+rVV10.", "Cu_Mo–v_Se(-2) has opposed moments in HSE06, which favours them, so it may be a broken-symmetry stand-in for the true spin state. Its largest moment is 0.5 μB there, and 0.3 in r²SCAN+rVV10.", "In the screened hybrid the charge -2 is stable over less than 0.15 eV, which is within the method's error."], "host_values": {"lattice_constants_Å": {"HSE06": [3.281], "r²SCAN+rVV10": [3.304], "rev-vdW-DF2": [3.304]}, "bonds_in_HSE06_Å": {"Mo–Se": [2.51]}, "band_gap_eV": {"HSE06": 1.98, "screened hybrid": 2.44, "r²SCAN+rVV10": 1.57, "rev-vdW-DF2": 1.49, "r²SCAN+rVV10 with spin–orbit coupling": 1.46, "G₀W₀ from r²SCAN, on HSE06's structure": 2.18}, "valence_band_from_the_vacuum_eV": {"HSE06": -5.72, "screened hybrid": -5.99, "r²SCAN+rVV10": -5.58, "rev-vdW-DF2": -5.53, "r²SCAN+rVV10 with spin–orbit coupling": -5.48}, "static_screening_length_in_r²SCAN+rVV10_Å": 49.5, "carriers_trapped_by_the_perfect_sheet": {"about": "In the same cells and methods, the sheet with no defect was searched for a pair of holes or of electrons that traps itself, from joined atoms and broken bonds, and in HSE06 for a single carrier, from a few distortions. A positive depth means that they are lower trapped than in the band, and a negative one that the state is metastable. No barrier to trapping was calculated, and none of this was checked against a measurement.", "states": [{"carriers": "an electron", "structure_in_HSE06": "No bond is made or broken. The largest moment is 0.53 μB, on Mo.", "transition": "(0/-1)", "below_the_conduction_band_eV": {"HSE06": -0.29, "screened hybrid": -0.07}}]}, "formation_energy_eV_per_formula_unit": {"HSE06": -2.31, "r²SCAN+rVV10": -2.05, "rev-vdW-DF2": -1.85}}, "formation_energy_when_neutral_eV": {"from fcc Cu, bcc Mo and solid Se (P3_121)": {"HSE06": 6.32, "r²SCAN+rVV10": 6.08, "rev-vdW-DF2": 5.98}, "on the two limits": "They are lower bounds, since a guest's own compounds with the host's elements may form first, which can raise them by several eV.", "Mo-rich, with Cu from fcc Cu": {"HSE06": 5.16, "r²SCAN+rVV10": 5.06, "rev-vdW-DF2": 5.05}, "Se-rich, with Cu from fcc Cu": {"HSE06": 4.01, "r²SCAN+rVV10": 4.04, "rev-vdW-DF2": 4.13}}, "energy_to_part_it_into_its_two_neutral_defects_eV": {"HSE06": 1.71, "r²SCAN+rVV10": 1.66, "rev-vdW-DF2": 1.62}, "charge_with_the_Fermi_level_at_mid_gap": {"HSE06": "0", "screened hybrid": "0", "r²SCAN+rVV10": "0", "rev-vdW-DF2": "0"}, "charges_stable_within_the_gap": {"HSE06": [1, 0, -1], "screened hybrid": [1, 0, -1, -2]}, "charge_transition_levels": [{"transition": "(+2/+1)", "caution": "Some of these results are doubtful; see the notes after them.", "from_the_vacuum_eV": {"HSE06": -6.21, "screened hybrid": -6.18, "r²SCAN+rVV10": -6.22, "rev-vdW-DF2": -6.19, "r²SCAN+rVV10 with spin–orbit coupling": -6.21}, "above_the_valence_band_eV": {"HSE06": -0.49, "screened hybrid": -0.19, "r²SCAN+rVV10": -0.64, "rev-vdW-DF2": -0.66, "r²SCAN+rVV10 with spin–orbit coupling": -0.73}, "below_the_conduction_band_eV": {"HSE06": 2.46, "screened hybrid": 2.63, "r²SCAN+rVV10": 2.21, "rev-vdW-DF2": 2.15, "r²SCAN+rVV10 with spin–orbit coupling": 2.19}, "notes_on_the_results": {"caution": ["At the charge +1, r²SCAN+rVV10 has another shape or spin than HSE06, and rev-vdW-DF2 starts from that."]}}, {"transition": "(+1/0)", "caution": "Some of these results are doubtful; see the notes after them.", "from_the_vacuum_eV": {"HSE06": -5.47, "screened hybrid": -5.51, "r²SCAN+rVV10": -5.48, "rev-vdW-DF2": -5.41, "r²SCAN+rVV10 with spin–orbit coupling": -5.47}, "above_the_valence_band_eV": {"HSE06": 0.25, "screened hybrid": 0.47, "r²SCAN+rVV10": 0.1, "rev-vdW-DF2": 0.12, "r²SCAN+rVV10 with spin–orbit coupling": 0.01}, "below_the_conduction_band_eV": {"HSE06": 1.73, "screened hybrid": 1.96, "r²SCAN+rVV10": 1.47, "rev-vdW-DF2": 1.37, "r²SCAN+rVV10 with spin–orbit coupling": 1.46}, "notes_on_the_results": {"caution": ["At the charge +1, r²SCAN+rVV10 has another shape or spin than HSE06, and rev-vdW-DF2 starts from that."]}}, {"transition": "(0/-1)", "from_the_vacuum_eV": {"HSE06": -4.58, "screened hybrid": -4.55, "r²SCAN+rVV10": -4.58, "rev-vdW-DF2": -4.63, "r²SCAN+rVV10 with spin–orbit coupling": -4.57}, "above_the_valence_band_eV": {"HSE06": 1.15, "screened hybrid": 1.44, "r²SCAN+rVV10": 1.0, "rev-vdW-DF2": 0.91, "r²SCAN+rVV10 with spin–orbit coupling": 0.91}, "below_the_conduction_band_eV": {"HSE06": 0.83, "screened hybrid": 1.0, "r²SCAN+rVV10": 0.57, "rev-vdW-DF2": 0.59, "r²SCAN+rVV10 with spin–orbit coupling": 0.55}}, {"transition": "(-1/-2)", "from_the_vacuum_eV": {"HSE06": -3.58, "screened hybrid": -3.56, "r²SCAN+rVV10": -3.62, "rev-vdW-DF2": -3.67, "r²SCAN+rVV10 with spin–orbit coupling": -3.61}, "above_the_valence_band_eV": {"HSE06": 2.14, "screened hybrid": 2.42, "r²SCAN+rVV10": 1.96, "rev-vdW-DF2": 1.86, "r²SCAN+rVV10 with spin–orbit coupling": 1.87}, "below_the_conduction_band_eV": {"HSE06": -0.16, "screened hybrid": 0.01, "r²SCAN+rVV10": -0.39, "rev-vdW-DF2": -0.37, "r²SCAN+rVV10 with spin–orbit coupling": -0.41}, "notes_on_the_results": {"caution": ["In HSE06 and the screened hybrid the perfect sheet's own level for trapped electrons is deeper than this one or within 0.2 eV of it, so in this step the defect holds them little better, if at all."]}}], "agreement_of_the_methods": "HSE06, r²SCAN+rVV10 and rev-vdW-DF2 agree on the sign of the formation energy from the elements, and span 0.34 eV, or 5% of the largest. HSE06, screened hybrid, r²SCAN+rVV10 and rev-vdW-DF2 agree on its charge at mid-gap. From the vacuum, the 4 functionals' (+2/+1) levels span 0.04 eV, or 2% of HSE06's gap. From the vacuum, the 4 functionals' (+1/0) levels span 0.10 eV, or 5% of HSE06's gap. From the vacuum, the 4 functionals' (0/-1) levels span 0.08 eV, or 4% of HSE06's gap. From the vacuum, the 4 functionals' (-1/-2) levels span 0.11 eV, or 6% of HSE06's gap.", "states": [{"charge": 2, "method": "HSE06", "net_spin_μB": 1, "structure": "One Cu lies 0.13 Å along the normal and 0.40 Å sideways from a site of Mo, with 5 Se at 2.45 (×3), 2.47 and 2.50 Å and 4 Mo at 3.01 (×2) and 3.39 (×2) Å. A site of Se is empty, and around it Mo–Mo is 3.33 Å, against 3.28 Å in the perfect sheet. The two sites are 2.52 Å apart.", "largest_moments_μB": ["Mo -0.73", "Mo 0.71", "Cu 0.26", "Se 0.23", "Se 0.17", "Se 0.16", "Se 0.15"], "Bader_charges_e": ["Cu +0.41"], "one_electron_levels_in_the_gap_eV": {"HSE06": ["0.67: up, empty, 61% on Mo, 33% on Se, 6% on Cu", "0.83: up, empty, 64% on Mo, 33% on Se", "1.12: up, empty, 66% on Mo, 30% on Se", "1.63: up, empty, 73% on Mo, 26% on Se", "1.91: up, empty, 71% on Mo, 29% on Se", "0.70: down, empty, 61% on Mo, 33% on Se, 6% on Cu", "0.88: down, empty, 59% on Mo, 36% on Se, 5% on Cu", "1.10: down, empty, 63% on Mo, 32% on Se, 5% on Cu", "1.13: down, empty, 65% on Se, 21% on Cu, 14% on Mo", "1.62: down, empty, 72% on Mo, 27% on Se", "1.89: down, empty, 70% on Mo, 29% on Se"], "r²SCAN+rVV10 with spin–orbit coupling": ["0.01: filled", "0.24: empty", "0.27: empty", "0.33: empty", "0.42: empty", "0.52: empty", "0.63: empty", "0.66: empty", "1.04 (×2): empty", "1.31: empty", "1.36: empty"]}, "charge_correction_eV": 2.81, "nearest_atoms": ["Cu 0.00 -1.15 -0.18", "Se 0.00 1.01 -1.44", "Se -1.67 -1.65 1.52", "Se 1.77 -1.78 -1.75", "Se 1.67 -1.65 1.54", "Se -1.78 -1.77 -1.76", "Mo -1.66 2.21 -0.11", "Mo 1.66 2.22 -0.10", "Mo 1.71 -3.61 -0.06", "Mo -1.72 -3.61 -0.06", "Se -3.22 1.16 1.58", "Se 3.22 1.16 1.58", "Se -1.62 3.97 1.65", "Se 1.61 3.97 1.66", "Mo -3.37 -0.75 -0.08", "Mo 3.37 -0.76 -0.06", "Se 0.00 -4.54 -1.69", "Se 0.00 -4.49 1.59"], "next_states_found": [{"higher_by_eV": {"HSE06": 0.03}, "net_spin_μB": 3, "structure": "One Cu lies 0.13 Å along the normal and 0.42 Å sideways from a site of Mo, with 5 Se at 2.44 (×2), 2.46 (×2) and 2.50 Å and 4 Mo at 2.99 (×2) and 3.40 (×2) Å. A site of Se is empty, and around it Mo–Mo is 3.37 Å, against 3.28 Å in the perfect sheet. The two sites are 2.52 Å apart."}, {"higher_by_eV": {"HSE06": 0.03}, "net_spin_μB": 1, "structure": "One Cu lies 0.10 Å along the normal and 0.49 Å sideways from a site of Mo, with 5 Se at 2.35 (×3), 2.37 and 2.66 Å and 4 Mo at 2.98 (×2) and 3.38 (×2) Å. A site of Se is empty, and around it Mo–Mo is 3.31 Å, against 3.28 Å in the perfect sheet. The two sites are 2.51 Å apart. Its moments are opposed (a broken-symmetry state), so this isn't a true gap between multiplets."}]}, {"charge": 1, "method": "HSE06", "net_spin_μB": 4, "structure": "One Cu lies 0.11 Å along the normal and 0.42 Å sideways from a site of Mo, with 5 Se at 2.44 (×4) and 2.56 Å and 4 Mo at 3.00 (×2) and 3.37 (×2) Å. A site of Se is empty, and around it Mo–Mo is 3.32 Å, against 3.28 Å in the perfect sheet. The two sites are 2.52 Å apart.", "largest_moments_μB": ["Mo 0.84", "Mo 0.84", "Cu 0.37", "Mo 0.36", "Mo 0.36", "Se 0.23", "Se 0.23"], "Bader_charges_e": ["Cu +0.44"], "one_electron_levels_in_the_gap_eV": {"HSE06": ["0.11: up, filled, 74% on Se, 13% on Cu, 13% on Mo", "0.15: up, filled, 62% on Mo, 32% on Se, 6% on Cu", "1.09: up, empty, 62% on Mo, 34% on Se", "1.25: up, empty, 71% on Mo, 28% on Se", "1.80: up, empty, 70% on Mo, 29% on Se", "0.81: down, empty, 70% on Mo, 27% on Se", "1.17: down, empty, 63% on Mo, 34% on Se", "1.29: down, empty, 60% on Mo, 34% on Se, 6% on Cu", "1.47: down, empty, 68% on Mo, 29% on Se", "1.50: down, empty, 65% on Se, 24% on Cu, 10% on Mo", "1.91: down, empty, 73% on Mo, 27% on Se"], "r²SCAN+rVV10 with spin–orbit coupling": ["0.04 (×2): filled", "0.12: filled", "0.38: empty", "0.47: empty", "0.54: empty", "0.71: empty", "0.76: empty", "0.87: empty", "1.11: empty", "1.15: empty", "1.39: empty"]}, "charge_correction_eV": 0.7, "nearest_atoms": ["Cu 0.00 -1.16 -0.15", "Se 0.00 1.07 -1.41", "Se -1.66 -1.66 1.56", "Se 1.66 -1.66 1.56", "Se 1.74 -1.77 -1.75", "Se -1.74 -1.77 -1.75", "Mo -1.66 2.25 -0.11", "Mo 1.66 2.25 -0.11", "Mo 1.68 -3.64 -0.05", "Mo -1.68 -3.64 -0.05", "Se 3.20 1.15 1.57", "Se -3.20 1.15 1.57", "Se -1.62 4.01 1.65", "Se 1.62 4.01 1.65", "Mo 3.34 -0.77 -0.06", "Mo -3.34 -0.77 -0.06", "Se 0.00 -4.56 -1.68", "Se 0.00 -4.52 1.61"], "next_states_found": [{"higher_by_eV": {"HSE06": 0.02}, "net_spin_μB": 2, "structure": "One Cu lies 0.12 Å along the normal and 0.44 Å sideways from a site of Mo, with 5 Se at 2.42 (×2), 2.45, 2.47 and 2.49 Å and 3 Mo at 2.95, 2.99 and 3.34 Å. A site of Se is empty, and around it Mo–Mo is 3.34 Å, against 3.28 Å in the perfect sheet. The two sites are 2.51 Å apart. Its moments are opposed (a broken-symmetry state), so this isn't a true gap between multiplets."}, {"higher_by_eV": {"HSE06": 0.11}, "net_spin_μB": 2, "structure": "One Cu lies 0.11 Å along the normal and 0.53 Å sideways from a site of Mo, with 5 Se at 2.34 (×2), 2.36 (×2) and 2.62 Å and 3 Mo at 2.94, 2.96 and 3.35 Å. A site of Se is empty, and around it Mo–Mo is 3.34 Å, against 3.28 Å in the perfect sheet. The two sites are 2.51 Å apart. Its moments are opposed (a broken-symmetry state), so this isn't a true gap between multiplets."}]}, {"charge": 0, "method": "HSE06", "net_spin_μB": 3, "structure": "One Cu lies 0.11 Å along the normal and 0.43 Å sideways from a site of Mo, with 5 Se at 2.43 (×3), 2.45 and 2.54 Å and 4 Mo at 2.98, 3.00, 3.31 and 3.42 Å. A site of Se is empty, and around it Mo–Mo is 3.27 Å, against 3.28 Å in the perfect sheet. The two sites are 2.51 Å apart.", "largest_moments_μB": ["Mo 0.68", "Mo 0.40", "Cu 0.39", "Mo 0.32", "Mo 0.30", "Se 0.25", "Se 0.22"], "Bader_charges_e": ["Cu +0.45"], "one_electron_levels_in_the_gap_eV": {"HSE06": ["0.16: up, filled, 65% on Se, 24% on Mo, 11% on Cu", "0.24: up, filled, 54% on Mo, 40% on Se, 6% on Cu", "0.30: up, filled, 58% on Mo, 37% on Se, 5% on Cu", "1.30: up, empty, 64% on Mo, 33% on Se", "1.77: up, empty, 77% on Mo, 22% on Se", "0.11: down, filled, 69% on Mo, 30% on Se", "1.16: down, empty, 63% on Mo, 34% on Se", "1.34: down, empty, 57% on Mo, 36% on Se, 7% on Cu", "1.54: down, empty, 66% on Mo, 29% on Se, 5% on Cu", "1.62: down, empty, 63% on Se, 24% on Cu, 13% on Mo", "1.88: down, empty, 73% on Mo, 26% on Se"], "r²SCAN+rVV10 with spin–orbit coupling": ["0.14 (×2): filled", "0.27: filled", "0.32: filled", "0.69: empty", "0.85: empty", "0.88: empty", "0.99: empty", "1.03: empty", "1.18: empty", "1.31: empty", "1.42: empty"]}, "nearest_atoms": ["Cu -0.03 -1.16 -0.16", "Se 0.04 1.03 -1.45", "Se 1.65 -1.61 1.54", "Se -1.65 -1.67 1.56", "Se -1.74 -1.78 -1.76", "Se 1.74 -1.74 -1.75", "Mo -1.58 2.24 -0.13", "Mo 1.69 2.21 -0.13", "Mo -1.67 -3.64 -0.05", "Mo 1.71 -3.61 -0.05", "Se -3.14 1.16 1.56", "Se 3.23 1.18 1.58", "Se -1.56 3.99 1.63", "Se 1.64 3.98 1.62", "Mo -3.31 -0.77 -0.07", "Mo 3.36 -0.71 -0.08", "Se 0.03 -4.55 -1.67", "Se 0.03 -4.50 1.60"], "next_states_found": [{"higher_by_eV": {"HSE06": 0.09}, "net_spin_μB": 1, "structure": "One Cu lies 0.13 Å along the normal and 0.49 Å sideways from a site of Mo, with 5 Se at 2.42 (×2), 2.45 (×2) and 2.49 Å and 3 Mo at 2.94 (×2) and 3.43 Å. A site of Se is empty, and around it Mo–Mo is 3.37 Å, against 3.28 Å in the perfect sheet. The two sites are 2.51 Å apart. Its moments are opposed (a broken-symmetry state), so this isn't a true gap between multiplets."}, {"higher_by_eV": {"HSE06": 0.12}, "net_spin_μB": 1, "structure": "One Cu lies 0.12 Å along the normal and 0.46 Å sideways from a site of Mo, with 5 Se at 2.41 (×2), 2.43, 2.45 and 2.56 Å and 3 Mo at 2.99 (×2) and 3.32 Å. A site of Se is empty, and around it Mo–Mo is 3.27 Å, against 3.28 Å in the perfect sheet. The two sites are 2.52 Å apart."}]}, {"charge": -1, "method": "HSE06", "net_spin_μB": 2, "structure": "One Cu lies 0.11 Å along the normal and 0.50 Å sideways from a site of Mo, with 5 Se at 2.41 (×2), 2.43 (×2) and 2.58 Å and 4 Mo at 2.95 (×2), 3.40 and 3.43 Å. A site of Se is empty, and around it Mo–Mo is 3.32 Å, against 3.28 Å in the perfect sheet. The two sites are 2.52 Å apart.", "largest_moments_μB": ["Mo -0.51", "Mo 0.51", "Mo 0.44", "Mo -0.42", "Cu 0.39", "Mo 0.36", "Mo 0.34"], "Bader_charges_e": ["Cu +0.46"], "one_electron_levels_in_the_gap_eV": {"HSE06": ["0.07: up, filled, 68% on Mo, 31% on Se", "0.36: up, filled, 57% on Se, 34% on Mo, 9% on Cu", "0.43: up, filled, 52% on Se, 39% on Mo, 9% on Cu", "0.49: up, filled, 57% on Mo, 36% on Se, 6% on Cu", "1.59: up, empty, 65% on Mo, 32% on Se", "1.90: up, empty, 78% on Mo, 21% on Se", "0.09: down, filled, 69% on Mo, 31% on Se", "0.52: down, filled, 62% on Mo, 35% on Se", "1.49: down, empty, 58% on Mo, 34% on Se, 8% on Cu", "1.64: down, empty, 65% on Mo, 32% on Se", "1.81: down, empty, 61% on Se, 25% on Cu, 14% on Mo"], "r²SCAN+rVV10 with spin–orbit coupling": ["0.17: filled", "0.20: filled", "0.38: filled", "0.48: filled", "0.52 (×2): filled", "0.99: empty", "1.13 (×2): empty", "1.18: empty", "1.29: empty", "1.37: empty"]}, "charge_correction_eV": 0.72, "nearest_atoms": ["Cu -0.01 -1.20 -0.16", "Se 0.00 1.05 -1.43", "Se 1.66 -1.60 1.53", "Se -1.66 -1.60 1.54", "Se 1.76 -1.71 -1.74", "Se -1.76 -1.72 -1.76", "Mo 1.67 2.23 -0.12", "Mo -1.65 2.23 -0.13", "Mo -1.71 -3.58 -0.05", "Mo 1.73 -3.58 -0.05", "Se -3.20 1.21 1.57", "Se 3.21 1.21 1.58", "Se 1.61 4.01 1.62", "Se -1.60 4.01 1.62", "Mo -3.37 -0.69 -0.08", "Mo 3.38 -0.69 -0.07", "Se 0.01 -4.49 -1.66", "Se 0.01 -4.44 1.59"], "next_states_found": [{"higher_by_eV": {"HSE06": 0.08}, "net_spin_μB": 0, "structure": "One Cu lies 0.11 Å along the normal and 0.50 Å sideways from a site of Mo, with 5 Se at 2.41 (×3), 2.43 and 2.58 Å and 4 Mo at 2.96 (×2) and 3.42 (×2) Å. A site of Se is empty, and around it Mo–Mo is 3.32 Å, against 3.28 Å in the perfect sheet. The two sites are 2.52 Å apart. Its moments are opposed (a broken-symmetry state), so this isn't a true gap between multiplets."}, {"higher_by_eV": {"HSE06": 0.12}, "net_spin_μB": 4, "structure": "One Cu lies 0.12 Å along the normal and 0.41 Å sideways from a site of Mo, with 5 Se at 2.43 (×4) and 2.56 Å and 4 Mo at 3.00 (×2) and 3.40 (×2) Å. A site of Se is empty, and around it Mo–Mo is 3.34 Å, against 3.28 Å in the perfect sheet. The two sites are 2.51 Å apart. Its moments are opposed (a broken-symmetry state), so this isn't a true gap between multiplets."}]}, {"charge": -2, "method": "HSE06", "net_spin_μB": 1, "structure": "One Cu lies 0.09 Å along the normal and 0.59 Å sideways from a site of Mo, with 5 Se at 2.39 (×2), 2.41 (×2) and 2.70 Å and 4 Mo at 2.89 (×2), 3.40 and 3.43 Å. A site of Se is empty, and around it Mo–Mo is 3.28 Å, against 3.28 Å in the perfect sheet. The two sites are 2.51 Å apart.", "largest_moments_μB": ["Mo -0.48", "Mo 0.45", "Mo -0.44", "Mo 0.43", "Mo -0.38", "Mo 0.36", "Cu 0.34"], "Bader_charges_e": ["Cu +0.47"], "one_electron_levels_in_the_gap_eV": {"HSE06": ["0.12: up, filled, 68% on Mo, 31% on Se", "0.58: up, filled, 59% on Mo, 38% on Se", "0.68: up, filled, 72% on Se, 15% on Mo, 13% on Cu", "0.75: up, filled, 57% on Mo, 35% on Se, 8% on Cu", "1.71: up, empty, 66% on Mo, 32% on Se", "0.12: down, filled, 68% on Mo, 31% on Se", "0.63: down, filled, 62% on Mo, 35% on Se", "0.84: down, filled, 56% on Mo, 36% on Se, 9% on Cu", "1.71: down, empty, 66% on Mo, 32% on Se"], "r²SCAN+rVV10 with spin–orbit coupling": ["0.27 (×2): filled", "0.60: filled", "0.64: filled", "0.75: filled", "0.78: filled", "0.83: filled", "1.23 (×2): empty", "1.38: empty", "1.46: empty"]}, "charge_correction_eV": 2.89, "nearest_atoms": ["Cu 0.00 -1.24 -0.14", "Se -0.01 1.13 -1.44", "Se 1.66 -1.57 1.54", "Se -1.66 -1.56 1.54", "Se 1.75 -1.68 -1.75", "Se -1.75 -1.67 -1.75", "Mo 1.63 2.32 -0.15", "Mo -1.65 2.32 -0.15", "Mo 1.71 -3.58 -0.04", "Mo -1.71 -3.57 -0.04", "Se 3.16 1.25 1.55", "Se -3.17 1.26 1.55", "Se 1.60 4.08 1.61", "Se -1.61 4.08 1.61", "Mo 3.36 -0.67 -0.08", "Mo -3.37 -0.66 -0.08", "Se 0.00 -4.47 -1.66", "Se 0.00 -4.43 1.61"], "next_states_found": [{"higher_by_eV": {"HSE06": 0.08}, "net_spin_μB": 3, "structure": "One Cu lies 0.13 Å along the normal and 0.49 Å sideways from a site of Mo, with 5 Se at 2.41 (×2), 2.43 (×2) and 2.56 Å and 3 Mo at 2.94, 2.97 and 3.39 Å. A site of Se is empty, and around it Mo–Mo is 3.39 Å, against 3.28 Å in the perfect sheet. The two sites are 2.52 Å apart. Its moments are opposed (a broken-symmetry state), so this isn't a true gap between multiplets."}, {"higher_by_eV": {"HSE06": 0.14}, "net_spin_μB": 1, "structure": "One Cu lies 0.23 Å along the normal and 0.45 Å sideways from a site of Mo, with 4 Se at 2.33, 2.36, 2.51 and 2.54 Å and 4 Mo at 2.97 (×2) and 3.37 (×2) Å. From it, that site's other neighbours are 1 Se at 3.29 Å. A site of Se is empty, and around it Mo–Mo is 3.29 Å, against 3.28 Å in the perfect sheet. The two sites are 2.52 Å apart. Its moments are opposed (a broken-symmetry state), so this isn't a true gap between multiplets."}]}], "lowest_neutral_shapes_of_the_search": [{"method": "r²SCAN+rVV10, roughly, in the small cell", "above_the_lowest_eV": 0.0, "net_spin_μB": 3, "structure": "One Cu lies 0.11 Å along the normal and 0.52 Å sideways from a site of Mo, with 5 Se at 2.42 (×3), 2.43 and 2.51 Å and 3 Mo at 2.91, 2.94 and 3.35 Å. A site of Se is empty, and around it Mo–Mo is 3.33 Å, against 3.30 Å in the perfect sheet. The two sites are 2.52 Å apart."}, {"method": "r²SCAN+rVV10, roughly, in the small cell", "above_the_lowest_eV": 0.15, "net_spin_μB": 1, "structure": "One Cu lies 0.27 Å along the normal and 0.48 Å sideways from a site of Mo, with 4 Se at 2.33 (×2), 2.46 and 2.51 Å and 4 Mo at 2.93, 2.98 and 3.41 (×2) Å. From it, that site's other neighbours are 1 Se at 3.35 Å. A site of Se is empty, and around it Mo–Mo is 3.29 Å, against 3.30 Å in the perfect sheet. The two sites are 2.53 Å apart."}, {"method": "r²SCAN+rVV10, roughly, in the small cell", "above_the_lowest_eV": 0.73, "net_spin_μB": 1, "structure": "One Se lies 1.47 Å from the sheet's middle plane, in a hollow, with 1 Cu at 2.45 Å, 2 Mo at 2.65 Å and 1 Se at 2.73 Å. One Cu lies 0.24 Å along the normal and 0.39 Å sideways from a site of Mo, with 5 Se at 2.34, 2.42 (×2), 2.43 and 2.45 Å and 4 Mo at 3.04 (×2) and 3.40 (×2) Å. A site of Se is empty, and around it Mo–Mo is 3.47 Å, against 3.30 Å in the perfect sheet. A site of Se is empty, and around it Mo–Mo is 3.47 Å, against 3.30 Å in the perfect sheet."}], "run_times": ["r²SCAN+rVV10 single point in our DFT code (48 atoms): 16 s on 4 vCPUs (AMD EPYC).", "r²SCAN+rVV10 rough relaxations of the search, up to eight in turn, in our DFT code, 23 runs (47 atoms): 60 to 2,962 s each on 4 vCPUs (AMD EPYC 9755).", "relaxations with a learned potential, and not DFT (47 atoms): 3 s on one shared H100.", "r²SCAN+rVV10 single point in our DFT code, 7 runs (107 to 108 atoms): 37 to 539 s each on 16 vCPUs (AMD EPYC, AMD EPYC 9755, Intel Xeon Platinum 8488C).", "r²SCAN+rVV10 relaxation in our DFT code, 21 runs (107 atoms): 148 to 991 s each on 16 vCPUs (AMD EPYC 9755, Intel Xeon 6975P-C, Intel Xeon Platinum 8375C, Intel Xeon Platinum 8488C).", "HSE06 single point in our DFT code (108 atoms): 18 s on one H200.", "HSE06 relaxation in our DFT code, 26 runs (107 atoms): 16 to 73 s each on one H100.", "HSE06 search for a lower electronic state in our DFT code, 6 runs (107 atoms): 55 to 254 s each on one H100.", "r²SCAN+rVV10 search for a lower electronic state in our DFT code, 7 runs (107 atoms): 596 to 4,000 s each on 16 vCPUs (AMD EPYC 9755, Intel Xeon 6975P-C).", "screened hybrid single point in our DFT code (108 atoms): 23 s on one H200.", "screened hybrid single point with a search for a lower electronic state in our DFT code, 5 runs (107 atoms): 114 to 166 s each on one H100.", "rev-vdW-DF2 single point in our DFT code (108 atoms): 30 s on 16 vCPUs (AMD EPYC).", "rev-vdW-DF2 relaxation with a search for a lower electronic state in our DFT code, 5 runs (107 atoms): 356 to 543 s each on 16 vCPUs (AMD EPYC 9755).", "r²SCAN+rVV10 spin–orbit single point in our DFT code (108 atoms): 14 s on one H200.", "r²SCAN+rVV10 spin–orbit single point with a search for a lower electronic state in our DFT code, 5 runs (107 atoms): 51 to 84 s each on one H100."]}